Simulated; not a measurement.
{"formula": "SiO2", "space_group": "C2/c", "property": "surface energy and band edges", "of": {"face": "(1 0 0)", "termination": "SiO, with O at 0.94 Å beneath it as cut"}, "method": {"name": "r²SCAN on a slab, with HSE06 for the band edges that are marked so", "program": "dft", "known_error": "In our tests on ten faces, ionisation energies were on average 0.4 eV off in HSE06 and 0.8 in r²SCAN, and up to 1.1 and 1.7 too low (MgO), and seven faces' affinities 0.3 and 0.4 eV off on average, and up to 0.9 and 1.2; the surface energy is untested."}, "notes": ["The cut parts groups that share a corner in the crystal, and leaves the bridging O on only one of them. Such a face may bond again in a way that wasn't found, and lie much lower.", "The band edges are the crystal's own, and leave out the face's states in the gap.", "The cut parts a slightly buckled plane of atoms, and a face that ends in the whole plane can have very different values.", "The cut breaks 9.3 Si–O (1.61 Å) bonds per nm², for the two new faces together.", "The slab is bare and stoichiometric. A learned potential (PET-OMat) chose its cut and starting positions, from which r²SCAN relaxed it, with its middle held. A reconstruction may have been missed.", "The remaining notes are on the crystal's structure and ground state.", "The gap in r²SCAN is typically 20 to 30% too narrow, by our tests."], "caution": "Some of these results are doubtful; see the notes after them.", "structure": {"cell": {"a": 13.871, "b": 4.958, "c": 17.311, "beta": 106.3}, "sites": [["Si", "8f", 0.0203, 0.086, 0.0922], ["Si", "8f", 0.0572, 0.4323, 0.8391], ["Si", "8f", 0.2407, 0.2089, 0.1956], ["O", "4a", 0, 0, 0], ["O", "4e", 0, 0.4567, 0.25], ["O", "8f", 0.0005, 0.1658, 0.6446], ["O", "8f", 0.0537, 0.3337, 0.4031], ["O", "8f", 0.1351, 0.1811, 0.1277], ["O", "8f", 0.1724, 0.3631, 0.846], ["O", "8f", 0.2456, 0.0155, 0.2717]], "relaxed_in": "r²SCAN", "starting_structure": "a calculated one from the Materials Project", "slab": {"atoms": 108, "thickness_A": 20.0, "surface_cell": {"a": 4.96, "b": 17.31, "gamma": 90.0}}}, "values": {"surface_energy_J_per_m2": 1.68, "ionisation_energy_eV": 10.0, "electron_affinity_eV": 3.6, "ionisation_energy_hse06_eV": 10.93, "electron_affinity_hse06_eV": 3.45, "gap_at_face_eV": 4.24, "filled_surface_states_above_valence_top_eV": 1.59, "empty_surface_states_below_conduction_bottom_eV": 0.56, "tensile_surface_stress_averaged_over_directions_N_per_m": 2.6, "outer_atoms_move_out_from_slab_middle_A": {"Si": -0.75, "O": 0.32}}, "measured": ["Measured on SiO2 (phase not stated): electron affinity 0.9 eV.", "Measured on SiO2 (amorphous): electron affinity 0.9 eV (300 K, approximate).", "Measured on SiO2 (amorphous): ionisation energy 9.4 eV.", "Measured on SiO2 (amorphous): mean surface energy 0.27 J/m² (surface enthalpy).", "Measured on SiO2 (phase not stated): mean surface energy 0.3 J/m²."], "ground_state": {"method": "r²SCAN", "program": "dft", "energy_above_hull_meV_per_atom": 12, "magnetic_order": "none"}, "notes_on_the_results": {"notes": ["Relaxing forms new Si–O bonds of 1.63 Å in place of severed ones.", "It moves Si atoms by up to 1.3 Å, so the values are of a face that has rearranged, and may no longer end as it was cut.", "The face's states suggest that broken Si–O bonds are left dangling, and a face that rebonds can have a far lower energy and other band edges.", "The gap is wider than any in our tests, so the band edges may be off by more than in those.", "The remaining notes are on the crystal's structure and ground state.", "The crystal's relaxation began in space group P2_1/c with 72 atoms in the primitive cell, and ended within 0.03 Å of the higher symmetry of space group C2/c.", "The crystal lies 12 meV per atom above another structure of this formula, a measured one (COD 9005017) in space group P3_221."]}, "run_times": {"this_property": ["The learned potential PET-OMat, first guess at the structure, which DFT may not use (36 atoms): 14 s on 4 vCPUs (Intel Xeon).", "The learned potential PET-OMat, screening and relaxations of candidate slabs, 3 runs (at most 128 atoms): from 2.5 min (1 face) to 11 min (12 faces) on 16 vCPUs, summing to 21 min.", "r²SCAN relaxation in a fixed cell, 6 runs (cell with vacuum): from 38 s (72 atoms, 4 k-points, 7 steps) to 13 min (180 atoms, 10 k-points, 11 steps) on 16 vCPUs, summing to 23 min.", "r²SCAN single point, 14 runs: from 10 s (36 atoms, 30 k-points) to 8.5 min (180 atoms, 24 k-points, cell with vacuum) on 16 vCPUs, summing to 26 min.", "r²SCAN single point with band energies, 2 runs (cell with vacuum): 1.8 min (108 atoms, 10 k-points, bands at 18 k-points) and 10 min (180 atoms, 24 k-points, bands at 11 k-points) on 16 vCPUs (Intel Xeon).", "r²SCAN single point with band energies, 2 runs (36 atoms, bands at 1 k-point): 20 s (12 k-points) and 20 s (15 k-points) on 4 vCPUs (Intel Xeon).", "HSE06 single point, 3 runs: from 20 s (36 atoms, 12 k-points) to 16 min (108 atoms, 6 k-points, cell with vacuum) on 16 vCPUs (Intel Xeon), summing to 18 min.", "Together these used 27 vCPU-hours.", "These runs were for 4 cuts of its faces together."]}}